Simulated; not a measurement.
{"formula": "Mg3Ti4(PO4)6", "space_group": "P-1", "property": "magnetic ground state among collinear orders", "method": {"name": "r²SCAN+U (U = 1.4 eV on Ti)", "program": "dft", "known_error": "On oxides and halides with a U in our tests, it told rightly whether a magnet has a net moment or is an antiferromagnet in 158 of 184, missed measured ordered moments by 0.3 μB on average, and gave an order to 10 of 11 that really have none. Its competing phases and elements may have used any of our builds. Put on one zero, their energies agreed within 0.13 meV per atom in nine of ten, but about one magnetic run in fifty ended in another state."}, "notes": ["The moments are spins alone, and a site's is that within a sphere whose radius is about 0.4 of its atom's shortest bond.", "A label such as Ti1 counts that element's sites, in the structure's order.", "A U can give moments to a compound with one d electron that really has none, as it does the metal SrVO₃, and VO₂, whose ions really pair."], "caution": "Some of these results are doubtful; see the notes after them.", "values": {"magnetic_order": "ferromagnetic", "kind_of_order_is_decided_in_this_method": false, "net_moment_μB_per_formula_unit": 4.0, "magnetisation_T": 0.11, "site_moments_μB": {"Ti1": 0.69, "Ti2": 0.69}, "list_of_orders": [{"order": "parallel spins", "energy_meV_per_magnetic_atom": 0}, {"order": "spins opposed in none of the Ti2–Ti2 pairs at 3.19 Å, none of the Ti1–Ti1 pairs at 3.38 Å, none of the Ti1–Ti2 pairs at 4.29 Å and all of the Ti1–Ti1 pairs at 4.73 Å", "energy_meV_per_magnetic_atom": 0.1}, {"order": "spins opposed in none of the Ti2–Ti2 pairs at 3.19 Å, all of the Ti1–Ti1 pairs at 3.38 Å, all of the Ti1–Ti2 pairs at 4.29 Å and none of the Ti1–Ti1 pairs at 4.73 Å", "energy_meV_per_magnetic_atom": 0.3}, {"order": "spins opposed in all of the Ti2–Ti2 pairs at 3.19 Å, none of the Ti1–Ti1 pairs at 3.38 Å, none of the Ti1–Ti2 pairs at 4.29 Å and none of the Ti1–Ti1 pairs at 4.73 Å", "energy_meV_per_magnetic_atom": 0.7}]}, "structure": {"cell": {"a": 6.426, "b": 7.995, "c": 9.346, "alpha": 104.78, "beta": 109.56, "gamma": 100.52}, "sites": [["Mg", "1a", 0, 0, 0], ["Mg", "2i", 0.2789, 0.8105, 0.2846], ["Ti", "2i", 0.0559, 0.723, 0.5258], ["Ti", "2i", 0.3984, 0.4609, 0.1261], ["P", "2i", 0.0807, 0.5854, 0.8328], ["P", "2i", 0.2325, 0.1453, 0.7746], ["P", "2i", 0.3887, 0.2211, 0.3692], ["O", "2i", 0.0199, 0.1873, 0.667], ["O", "2i", 0.0567, 0.5392, 0.6541], ["O", "2i", 0.0941, 0.7766, 0.9128], ["O", "2i", 0.1289, 0.5455, 0.1666], ["O", "2i", 0.2111, 0.9464, 0.7057], ["O", "2i", 0.2365, 0.1915, 0.9463], ["O", "2i", 0.2445, 0.2769, 0.4603], ["O", "2i", 0.2622, 0.0357, 0.2336], ["O", "2i", 0.3021, 0.5359, 0.9199], ["O", "2i", 0.3836, 0.7858, 0.507], ["O", "2i", 0.454, 0.359, 0.2909], ["O", "2i", 0.4562, 0.2572, 0.7735]], "relaxed_in": "r²SCAN+U (U = 1.4 eV on Ti)", "starting_structure": "a calculated one from the Materials Project"}, "ground_state": {"method": "r²SCAN+U", "program": "dft", "energy_above_hull_meV_per_atom": 3}, "notes_on_the_results": {"notes": ["By their coarse meshes of k-points, the list's energies can be several meV off.", "The lowest orders that were compared lie within 1 meV per magnetic atom of each other, so in this method the crystal would order only below about 10 K, if at all, unless other pairs of spins couple more strongly.", "The magnetic order is undecided, since the lowest states are too close to rank with confidence. One of them has opposed spins and no net moment, and the values are for another.", "This is the lowest state found from 35 collinear starts. The list's distances and energies, per Ti, are from rougher runs with fewer k-points, on the structure relaxed from parallel spins. With the full k-points, and relaxed only where that promised a gain, the best other state lies 0.1 meV per Ti higher. In the rougher runs, an opposed order at +1.3 meV per Ti has a gap in r²SCAN+U that is 0.16 eV wider than parallel spins'. The list leaves out further states, from +0.3 up.", "The electrons with a U may settle in several states, and this is the lowest that a search found in this cell."]}}